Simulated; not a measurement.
{"formula": "SrRhPtGe2", "space_group": "I-4m2", "property": "plasma frequency and Fermi velocity", "method": {"name": "r²SCAN", "program": "The DFT code and BoltzTraP2 26.3.1", "known_error": "In our tests on 28 metals, its plasma frequencies missed the measured ones by 13% in the median and were mostly too high, most of all in the magnets Fe and FeSn, at 1.7 and 2.6 times the measured."}, "notes": ["BoltzTraP2 interpolated the bands from 187 irreducible k-points. The sums over the Fermi surface are at 300 K, without spin–orbit coupling. The plasma frequency is Drude's, unscreened. All electrons are taken to have one mean free path λ, which isn't calculated. Correlations that make electrons heavier are left out."], "caution": "The crystal's structure or ground state is in some doubt; see the notes after the results.", "structure": {"cell": {"a": 4.218, "c": 10.843}, "sites": [["Sr", "2a", 0, 0, 0], ["Rh", "2c", 0, 0.5, 0.25], ["Pt", "2d", 0, 0.5, 0.75], ["Ge", "4e", 0, 0, 0.3725]], "relaxed_in": "r²SCAN", "starting_structure": "a calculated one from the Alexandria database"}, "values": {"plasma_frequency_eV": 3.91, "rms_fermi_velocity_1e5_m_per_s": 4.0, "resistivity_times_mean_free_path_1e-16_ohm_m2": 15.0, "lowest_plasma_frequency_eV": 3.79, "highest_plasma_frequency_eV": 4.15, "resistivity_times_mean_free_path_along_best_axis_1e-16_ohm_m2": 14.2, "resistivity_times_mean_free_path_along_worst_axis_1e-16_ohm_m2": 16.8}, "ground_state": {"method": "r²SCAN", "program": "dft", "energy_above_hull_meV_per_atom": 52, "magnetic_order": "none"}, "notes_on_the_results": {"notes": ["The plasma frequency is 3.79 eV in the ab plane and 4.15 along c, with a root mean square of 3.91. On their own k-mesh, these sums have 0.70 states per eV and atom at the Fermi level.", "The resistivity times λ is 14.2 × 10⁻¹⁶ Ω m² in the ab plane and 16.8 along c, with a harmonic mean of 15.0.", "The remaining notes are on the crystal's structure and ground state.", "Another structure of this formula, one built by analogy with a form of SrRhPtSn₂, in space group P4/nmm, lies 46 meV per atom below the crystal."]}, "run_times": {"this_property": ["r²SCAN single point with band energies, 3 runs (5 atoms, 512 k-points): from 27 s (bands at 187 k-points) to 52 s (bands at 89 k-points) on 4 vCPUs (Intel Xeon), summing to 1.9 min.", "BoltzTraP2, band interpolation and Boltzmann transport, 2 runs (5 atoms, 4 bands): 7 s (89 irreducible k-points) and 7 s (187 irreducible k-points) on 4 vCPUs (AMD EPYC).", "Together these used 8.5 vCPU-minutes."]}}